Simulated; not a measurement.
{"formula": "RbInGe2Br8", "space_group": "P-1", "property": "relaxed structure and formation energy", "method": {"name": "r²SCAN+rVV10", "program": "dft", "known_error": "On layered crystals in our tests, it missed measured formation enthalpies by 0.08 eV per atom and volumes by 1.9% on average. Its competing phases and elements may have used any of our builds. Put on one zero, their energies agreed within 0.13 meV per atom in nine of ten, but about one magnetic run in fifty ended in another state."}, "notes": ["The hull is built from a list of measured and predicted phases of these elements, in the same method. Most of those were relaxed by a learned potential and then loosely by DFT, which in a few left the potential's cell as it was.", "A label such as Br1 counts that element's sites, in the structure's order.", "The formation energy is relative to bcc Rb, fcc In, diamond Ge and solid Br₂.", "Our list of phases has no other structure of this formula, so none was compared.", "The gap of a halide in r²SCAN+rVV10 is typically 25 to 35% too narrow, by our tests."], "caution": "Some of these results are doubtful; see the notes after them.", "structure": {"cell": {"a": 6.538, "b": 6.795, "c": 9.344, "alpha": 79.81, "beta": 79.78, "gamma": 89.64}, "sites": [["Rb", "1a", 0, 0, 0], ["In", "1b", 0, 0, 0.5], ["Ge", "2i", 0.546, 0.4398, 0.2481], ["Br", "2i", 0.0869, 0.7027, 0.7318], ["Br", "2i", 0.1744, 0.793, 0.3139], ["Br", "2i", 0.3579, 0.2343, 0.4888], ["Br", "2i", 0.4897, 0.221, 0.0762]], "relaxed_in": "r²SCAN+rVV10", "before_relaxation": {"source": "a calculated one from the Alexandria database", "space_group": "P-1", "cell": {"a": 6.815, "b": 7.608, "c": 9.608, "alpha": 76.27, "beta": 80.58, "gamma": 79.79}, "sites": [["Rb", "1a", 0, 0, 0], ["In", "1b", 0, 0, 0.5], ["Ge", "2i", 0.4665, 0.4112, 0.2379], ["Br", "2i", 0.158, 0.7308, 0.7377], ["Br", "2i", 0.2054, 0.8137, 0.3186], ["Br", "2i", 0.3022, 0.2183, 0.4733], ["Br", "2i", 0.4283, 0.2452, 0.0518]]}}, "values": {"formation_energy_eV_per_atom": -0.898, "energy_above_hull_meV_per_atom": 76, "cohesive_energy_eV_per_atom": 2.85, "band_gap_eV": 2.18, "gap_is_direct": false, "least_direct_gap_eV": 2.28, "density_g_per_cm3": 4.07, "volume_Å3_per_atom": 33.5, "magnetic_order": "none", "dimensions_of_bonding": 2, "is_polar": false, "nearest_neighbours_Å": {"Ge–Br": 2.45, "In–Br": 2.54, "Rb–Br": 3.4}, "neighbours": {"Rb": "8 Br at 3.40 to 3.78 Å", "In": "6 Br (2 at 2.54, 2 at 2.81 and 2 at 2.82 Å)", "Ge": "3 Br (1 at 2.45, 1 at 2.54 and 1 at 2.61 Å) [GeBr₃ trigonal pyramid]", "Br1": "1 Ge at 2.61 Å, 1 In at 2.82 Å (Ge–Br–In 125°) and 1 Rb at 3.46 Å", "Br2": "1 In at 2.54 Å and 1 Rb at 3.40 Å", "Br3": "1 Ge at 2.54 Å and 1 In at 2.81 Å (Ge–Br–In 122°)", "Br4": "1 Ge at 2.45 Å and 2 Rb at 3.66 and 3.78 Å"}, "lowest_mixture_of_other_formulas": [{"formula": "RbGe2Br5", "space_group": "Ima2", "share_of_atoms": 0.667, "formation_energy_eV_per_atom": -0.959, "structure_is_by_analogy": true}, {"formula": "InBr3", "space_group": "C2/m", "share_of_atoms": 0.333, "formation_energy_eV_per_atom": -1.007, "structure_is_from": "the Materials Project"}], "energy_above_that_mixture_meV_per_atom": 76}, "notes_on_the_results": {"notes": ["DFT reaches this structure both by itself and after a learned potential has taken the relaxation's first steps. No distortion of lower symmetry was looked for, except any that an order of spins or orbitals brings, so the crystal may be unstable against one.", "The crystal's relaxation moved far from the starting structure.", "Through its 6 Br, In shares corners with 4 Ge. Through its 3 Br, Ge shares corners with 2 In. That count leaves out Rb.", "The strongest bonds, judged by their lengths, form layers, and the shortest contact between those is Ge–Br at 3.46 Å.", "No moments survive from a start with parallel spins.", "The band gap is indirect, from the zone-boundary point k = (0, 0.5, 0.5) to a point near k = (−0.32, 0.26, 0.42). The least direct gap lies at a point near k = (−0.23, 0.29, 0.47). Here k is in the reciprocal axes of the conventional cell."]}, "run_times": {"relaxation_and_ground_state": ["The learned potential PET-MAD, first guess at the structure, which DFT may not use (12 atoms): 10 s on 4 vCPUs (AMD EPYC).", "r²SCAN+rVV10 single point, 2 runs (12 atoms, 24 k-points, spin-polarised): 8 to 11 s each on 16 vCPUs (Intel Xeon).", "r²SCAN+rVV10 relaxation, 5 runs (12 atoms): from 4 s (18 k-points, 2 steps) to 16 s (24 k-points, 11 steps) on 16 vCPUs, summing to 48 s.", "r²SCAN+rVV10 single point with band energies, 3 runs (12 atoms, 30 k-points): from 5 s (bands at 67 k-points) to 16 s (bands at 105 k-points) on 16 vCPUs, summing to 30 s.", "Together these used 27 vCPU-minutes."]}}